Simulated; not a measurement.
{"material": "amorphous La₀.₆Al₀.₄O₁.₅ on InGaSb₂", "family": "amorphous insulators on silicon, germanium and other cubic channels", "design": {"channel": "InGaSb2", "host": "La", "guest": "Al", "share": 0.4, "nitrogen": 0}, "what": "one periodic stack of amorphous La₀.₆Al₀.₄O₁.₅ and InGaSb₂(001), with two interfaces", "formula": "Al26Ga24In24La40O111Sb40", "method": "A stack is periodic, with two abrupt interfaces on InGaSb₂(001), and has no native oxide, interlayer, hydrogen or fixed charge. Both of the channel's faces end in Ga and In. The insulator has just enough extra anions to take the electrons of the faces' cut bonds. The channel is an unstrained, ordered cell of eight atoms, and not a random alloy. The insulator was melted and quenched between the faces by the learned potential PET-MAD, with every mass set to 25 u, under restraints that keep the channel whole, its back bonds free of anions, the anions apart and the film unpolarised. Then r²SCAN relaxed it for up to about eight steps at one k-point, with the channel's inner planes held, and lined up the two sides by the potentials at their atoms. The insulator's edges are medians over 6 cells of the glass alone, which PET-MAD quenched and r²SCAN relaxed. They are from PBE0 with 1/ε∞ of exact exchange, in one snapshot of PET-MAD's zero-point and 300 K vibrations. The channel's edges are HSE06's at r²SCAN's lattice, with the valence edge raised as spin–orbit coupling raises r²SCAN's. The code is our DFT code, but for the channel's lattice and spin–orbit shift and the glass's ε∞, which are VASP's.", "check_against_measurements": {"summary": "This method failed its check, against internal photoemission from one group on 12 channels and photoemission from seven groups on silicon. Between channels, a change in the insulator's conduction edge over the channel's valence edge was 0.68 eV off (root mean square), where 0.5 was allowed and predicting no change gives 0.70. A change of insulator was 0.69 eV off for electrons, against 0.64, and 0.87 for holes, against 0.92. Without silica, both were about twice as far off as predicting no change. Against internal photoemission, the conduction edges of insulators other than silica lay 0.5 eV too low on silicon, on average, and 0.5 eV too high on germanium. Barriers for holes were 0.7 eV too high on average, and Al₂O₃'s and HfO₂'s on silicon 0.9 to 2.3 eV too high. Nine of the alloy channels weren't compared, SiGe among them. The channel's gap, which the barrier for electrons subtracts, is unchecked, as are the density, the permittivity and the bonds.", "properties": {}}, "caveats": ["The potential feels no long-range field, and it sets where the ions near the interface end up, and so the interface's dipole. Melting eight pairs again in r²SCAN moved their mean barriers by up to 0.7 eV, and the standard errors leave that out.", "A stack has a gap if r²SCAN gives it over 0.3 eV at its one k-point. The others are averaged in, and the mean is unsound if they are the majority.", "By our own rule, a cell is partly crystallised if its cations' strongest Bragg peak is over half a perfect crystal's. Glassy ones have 0.15 to 0.4 of it, and some lie between.", "The hybrid's gaps of these glasses can miss those of real films by about 2 eV either way. Silica's is 9.9 eV against a measured 8.9 (Afanas'ev and Stesmans, 2000)."], "caution": "Some of these results are doubtful; see the notes after them.", "this_stack": {"electron_barrier_ev": 2.907, "hole_barrier_ev": 2.941, "r2scan_gap_at_one_k_point_ev": 0.897}, "mean_of_all_stacks": {"electron_barrier_ev": 2.95, "hole_barrier_ev": 2.897, "percent_with_a_gap": 100.0}, "partly_crystallised": false, "strongest_bragg_peak_of_the_cations": 0.218, "mean_atom_of_the_channel_faces": {"bonds_to_insulator_anions": 2.125, "bonds_to_insulator_cations": 0.0, "bonds_along_the_face": 0.0, "share_with_under_four_bonds": 0.0}, "largest_force_left_ev_angstrom": 0.096, "quench_ps": 13.8, "structure_from_learned_potential": {"lattice_angstrom": [[12.697, 0.0, 0.0], [0.0, 12.697, 0.0], [0.0, 0.0, 34.277]], "sites_fractional": [["Ga", 0.0148, 0.0283, 0.4619], ["In", 0.2352, 0.2247, 0.4654], ["Ga", 0.9827, 0.435, 0.4655], ["In", 0.3159, 0.8216, 0.4785], ["Ga", 0.5043, 0.0066, 0.4545], ["In", 0.7546, 0.2682, 0.4498], ["Ga", 0.5272, 0.5572, 0.4692], ["In", 0.7516, 0.721, 0.4648], ["Sb", 0.125, 0.3642, 0.416], ["Sb", 0.3767, 0.1258, 0.4133], ["Sb", 0.1248, 0.8732, 0.426], ["Sb", 0.387, 0.6536, 0.4249], ["Sb", 0.6004, 0.3921, 0.4171], ["Sb", 0.8865, 0.126, 0.4119], ["Sb", 0.6294, 0.869, 0.4174], ["Sb", 0.8984, 0.6058, 0.422], ["Ga", 0.0027, 0.2527, 0.3682], ["In", 0.2412, 0.9927, 0.371], ["Ga", 0.0059, 0.7476, 0.3752], ["In", 0.2555, 0.5083, 0.3735], ["Ga", 0.5016, 0.2532, 0.3706], ["In", 0.7508, 0.9981, 0.369], ["Ga", 0.5049, 0.7559, 0.3707], ["In", 0.7522, 0.501, 0.3721], ["Sb", 0.1164, 0.125, 0.3241], ["Sb", 0.3836, 0.375, 0.3241], ["Sb", 0.1164, 0.625, 0.3241], ["Sb", 0.3836, 0.875, 0.3241], ["Sb", 0.6164, 0.125, 0.3241], ["Sb", 0.8836, 0.375, 0.3241], ["Sb", 0.6164, 0.625, 0.3241], ["Sb", 0.8836, 0.875, 0.3241], ["Ga", 0.0, 0.0, 0.2778], ["In", 0.25, 0.25, 0.2778], ["Ga", 0.0, 0.5, 0.2778], ["In", 0.25, 0.75, 0.2778], ["Ga", 0.5, 0.0, 0.2778], ["In", 0.75, 0.25, 0.2778], ["Ga", 0.5, 0.5, 0.2778], ["In", 0.75, 0.75, 0.2778], ["Sb", 0.1164, 0.375, 0.2315], ["Sb", 0.3836, 0.125, 0.2315], ["Sb", 0.1164, 0.875, 0.2315], ["Sb", 0.3836, 0.625, 0.2315], ["Sb", 0.6164, 0.375, 0.2315], ["Sb", 0.8836, 0.125, 0.2315], ["Sb", 0.6164, 0.875, 0.2315], ["Sb", 0.8836, 0.625, 0.2315], ["Ga", 0.0, 0.25, 0.1852], ["In", 0.25, 0.0, 0.1852], ["Ga", 0.0, 0.75, 0.1852], ["In", 0.25, 0.5, 0.1852], ["Ga", 0.5, 0.25, 0.1852], ["In", 0.75, 0.0, 0.1852], ["Ga", 0.5, 0.75, 0.1852], ["In", 0.75, 0.5, 0.1852], ["Sb", 0.1164, 0.125, 0.1389], ["Sb", 0.3836, 0.375, 0.1389], ["Sb", 0.1164, 0.625, 0.1389], ["Sb", 0.3836, 0.875, 0.1389], ["Sb", 0.6164, 0.125, 0.1389], ["Sb", 0.8836, 0.375, 0.1389], ["Sb", 0.6164, 0.625, 0.1389], ["Sb", 0.8836, 0.875, 0.1389], ["Ga", 0.0049, 0.9989, 0.0905], ["In", 0.2458, 0.2518, 0.0932], ["Ga", 0.9915, 0.5093, 0.0929], ["In", 0.2517, 0.7469, 0.0926], ["Ga", 0.5013, 0.0028, 0.0965], ["In", 0.7494, 0.2505, 0.0885], ["Ga", 0.5097, 0.4889, 0.0934], ["In", 0.7547, 0.7498, 0.0928], ["Sb", 0.1168, 0.3889, 0.0487], ["Sb", 0.3854, 0.1215, 0.0508], ["Sb", 0.134, 0.8776, 0.0427], ["Sb", 0.3923, 0.6182, 0.0501], ["Sb", 0.6221, 0.3868, 0.0397], ["Sb", 0.8986, 0.1284, 0.0402], ["Sb", 0.6272, 0.8932, 0.0514], ["Sb", 0.8899, 0.6398, 0.0413], ["Ga", 0.0306, 0.2637, 0.9968], ["In", 0.3245, 0.9519, 0.0048], ["Ga", 0.0193, 0.7651, 0.9915], ["In", 0.2753, 0.4802, 0.003], ["Ga", 0.4636, 0.2675, 0.0048], ["In", 0.7447, 0.0155, 0.9967], ["Ga", 0.5197, 0.7489, 0.0138], ["In", 0.7315, 0.5785, 0.9876], ["O", 0.8657, 0.7959, 0.8889], ["La", 0.2712, 0.2305, 0.9259], ["Al", 0.5528, 0.8101, 0.6177], ["O", 0.984, 0.5341, 0.5974], ["Al", 0.5553, 0.9874, 0.6787], ["O", 0.1026, 0.7051, 0.9535], ["O", 0.7379, 0.9075, 0.95], ["Al", 0.4648, 0.1485, 0.5299], ["La", 0.2377, 0.4888, 0.8721], ["O", 0.7807, 0.4406, 0.7934], ["O", 0.4579, 0.9144, 0.4955], ["La", 0.0159, 0.1591, 0.639], ["La", 0.0158, 0.8689, 0.6255], ["La", 0.288, 0.6593, 0.6411], ["O", 0.7172, 0.2261, 0.5084], ["O", 0.3915, 0.5188, 0.609], ["O", 0.6193, 0.5598, 0.5854], ["O", 0.2439, 0.6884, 0.8758], ["O", 0.1361, 0.4964, 0.8062], ["Al", 0.1189, 0.5304, 0.5995], ["La", 0.1797, 0.1646, 0.7302], ["O", 0.7476, 0.0199, 0.8458], ["La", 0.2169, 0.5376, 0.7453], ["O", 0.9366, 0.0241, 0.5081], ["O", 0.6875, 0.4645, 0.9472], ["O", 0.8387, 0.6608, 0.8228], ["Al", 0.1222, 0.3452, 0.543], ["La", 0.0367, 0.516, 0.9442], ["La", 0.7742, 0.6529, 0.6057], ["O", 0.894, 0.9984, 0.6401], ["La", 0.8515, 0.8576, 0.8211], ["O", 0.5522, 0.0374, 0.909], ["O", 0.123, 0.1381, 0.8938], ["O", 0.5691, 0.8377, 0.569], ["O", 0.7925, 0.4666, 0.643], ["Al", 0.6537, 0.0909, 0.8174], ["O", 0.3435, 0.0773, 0.88], ["La", 0.6475, 0.1895, 0.7279], ["O", 0.8573, 0.8238, 0.4961], ["La", 0.9511, 0.5117, 0.8176], ["O", 0.2088, 0.8176, 0.614], ["O", 0.4798, 0.7008, 0.6331], ["O", 0.47, 0.6429, 0.8313], ["La", 0.3672, 0.8009, 0.8333], ["O", 0.4749, 0.9468, 0.8334], ["O", 0.1769, 0.2227, 0.6651], ["La", 0.6434, 0.422, 0.5357], ["O", 0.9058, 0.0099, 0.9087], ["O", 0.3454, 0.5111, 0.6957], ["La", 0.3663, 0.4003, 0.5553], ["Al", 0.6653, 0.1003, 0.5209], ["O", 0.5363, 0.1494, 0.8371], ["O", 0.4389, 0.5883, 0.9106], ["O", 0.024, 0.8889, 0.699], ["O", 0.5574, 0.0619, 0.557], ["La", 0.3064, 0.7006, 0.9388], ["O", 0.425, 0.8292, 0.9823], ["O", 0.3887, 0.295, 0.6182], ["La", 0.4947, 0.4299, 0.7244], ["La", 0.0688, 0.7566, 0.8821], ["La", 0.1734, 0.0508, 0.5452], ["O", 0.5749, 0.5296, 0.6647], ["Al", 0.5829, 0.1565, 0.9326], ["O", 0.6436, 0.0796, 0.6588], ["La", 0.7213, 0.621, 0.7704], ["O", 0.5013, 0.273, 0.5478], ["O", 0.1074, 0.6676, 0.7214], ["O", 0.8476, 0.8644, 0.5679], ["O", 0.3866, 0.8569, 0.9028], ["La", 0.9688, 0.5884, 0.6883], ["O", 0.3332, 0.6765, 0.7678], ["O", 0.1245, 0.0259, 0.6114], ["O", 0.2118, 0.3153, 0.8354], ["O", 0.8564, 0.4346, 0.872], ["O", 0.5354, 0.5984, 0.7536], ["O", 0.6157, 0.0284, 0.7731], ["O", 0.9352, 0.4794, 0.7409], ["La", 0.1346, 0.0207, 0.8311], ["O", 0.9594, 0.8714, 0.9623], ["La", 0.7406, 0.9806, 0.6103], ["La", 0.175, 0.8361, 0.7407], ["La", 0.9053, 0.1702, 0.7754], ["O", 0.8795, 0.6405, 0.542], ["O", 0.2315, 0.3308, 0.5123], ["Al", 0.6806, 0.4426, 0.6722], ["Al", 0.4306, 0.5911, 0.7877], ["O", 0.0063, 0.3137, 0.8056], ["O", 0.1408, 0.3724, 0.9101], ["La", 0.3023, 0.9637, 0.6538], ["O", 0.3672, 0.3605, 0.9813], ["Al", 0.1796, 0.767, 0.5658], ["O", 0.3765, 0.353, 0.8854], ["La", 0.5722, 0.8468, 0.9279], ["La", 0.3882, 0.2822, 0.8169], ["O", 0.62, 0.7145, 0.8865], ["O", 0.6244, 0.2738, 0.9074], ["O", 0.6124, 0.6954, 0.9771], ["La", 0.2635, 0.3748, 0.6523], ["Al", 0.823, 0.9466, 0.5231], ["O", 0.0463, 0.7953, 0.5568], ["Al", 0.6151, 0.895, 0.7602], ["O", 0.6562, 0.5994, 0.4875], ["La", 0.5492, 0.2246, 0.6195], ["La", 0.4042, 0.0198, 0.7683], ["O", 0.8298, 0.6791, 0.7215], ["O", 0.6227, 0.8928, 0.7078], ["O", 0.612, 0.4959, 0.8684], ["O", 0.8814, 0.3406, 0.4791], ["Al", 0.4755, 0.0504, 0.8662], ["O", 0.7801, 0.0714, 0.5529], ["O", 0.6816, 0.9579, 0.5087], ["O", 0.6098, 0.3201, 0.6774], ["Al", 0.1362, 0.3576, 0.7964], ["La", 0.8935, 0.2183, 0.5368], ["O", 0.8326, 0.2165, 0.8877], ["Al", 0.5346, 0.6105, 0.8742], ["O", 0.7164, 0.8118, 0.7737], ["O", 0.9999, 0.1294, 0.7066], ["O", 0.4781, 0.4811, 0.5108], ["Al", 0.9208, 0.7715, 0.5382], ["O", 0.9564, 0.3369, 0.959], ["La", 0.8118, 0.8395, 0.7002], ["La", 0.0765, 0.0267, 0.9449], ["La", 0.4679, 0.7343, 0.7123], ["Al", 0.8042, 0.3701, 0.6058], ["La", 0.0161, 0.2754, 0.8766], ["Al", 0.8174, 0.407, 0.7447], ["O", 0.6865, 0.8014, 0.6342], ["O", 0.8674, 0.6, 0.9485], ["O", 0.262, 0.9078, 0.7955], ["La", 0.7792, 0.304, 0.948], ["La", 0.5073, 0.4142, 0.9277], ["O", 0.8643, 0.9807, 0.7467], ["O", 0.8122, 0.2757, 0.7309], ["O", 0.4698, 0.2082, 0.955], ["O", 0.3113, 0.799, 0.6891], ["Al", 0.8594, 0.8879, 0.9271], ["O", 0.2496, 0.8434, 0.5321], ["O", 0.8875, 0.2617, 0.6064], ["O", 0.826, 0.4301, 0.559], ["O", 0.3854, 0.4614, 0.7854], ["O", 0.7095, 0.4698, 0.7214], ["O", 0.0276, 0.4423, 0.522], ["O", 0.3332, 0.1172, 0.5337], ["O", 0.2892, 0.1459, 0.7877], ["O", 0.0727, 0.2206, 0.5558], ["O", 0.2349, 0.5355, 0.9481], ["La", 0.7131, 0.3416, 0.8473], ["O", 0.5086, 0.271, 0.757], ["Al", 0.9892, 0.0006, 0.726], ["O", 0.1284, 0.1055, 0.4814], ["O", 0.1494, 0.5336, 0.6498], ["O", 0.5467, 0.1167, 0.4878], ["Al", 0.9329, 0.5144, 0.5511], ["O", 0.7292, 0.197, 0.7993], ["O", 0.1307, 0.1832, 0.974], ["Al", 0.851, 0.0864, 0.8712], ["O", 0.6744, 0.3294, 0.5952], ["O", 0.1763, 0.4089, 0.5845], ["O", 0.0424, 0.572, 0.8803], ["O", 0.4584, 0.0578, 0.7024], ["Al", 0.5563, 0.927, 0.5327], ["O", 0.1726, 0.9194, 0.8918], ["O", 0.9022, 0.7303, 0.6464], ["O", 0.2706, 0.0143, 0.9527], ["O", 0.1929, 0.6319, 0.5773], ["La", 0.7815, 0.6105, 0.8909], ["Al", 0.2995, 0.9643, 0.9065], ["O", 0.0753, 0.0285, 0.7657], ["O", 0.955, 0.1016, 0.8369], ["O", 0.0304, 0.8539, 0.8256], ["O", 0.6866, 0.1455, 0.9667], ["O", 0.1846, 0.3471, 0.7486], ["O", 0.4863, 0.8437, 0.7635], ["Al", 0.5179, 0.5681, 0.6202], ["O", 0.2475, 0.996, 0.7126], ["O", 0.489, 0.9153, 0.6422]]}, "structure_after_r2scan": {"lattice_angstrom": [[12.697, 0.0, 0.0], [0.0, 12.697, 0.0], [0.0, 0.0, 34.277]], "sites_fractional": [["Ga", 0.0066, 0.0246, 0.46], ["In", 0.2421, 0.21, 0.4692], ["Ga", 0.9788, 0.4316, 0.4629], ["In", 0.3051, 0.8207, 0.4768], ["Ga", 0.499, 0.0023, 0.4508], ["In", 0.7489, 0.2681, 0.4478], ["Ga", 0.5194, 0.557, 0.4669], ["In", 0.7464, 0.7156, 0.4626], ["Sb", 0.1264, 0.3533, 0.4176], ["Sb", 0.3739, 0.1244, 0.4108], ["Sb", 0.1168, 0.8687, 0.4249], ["Sb", 0.3811, 0.6549, 0.4233], ["Sb", 0.5946, 0.3909, 0.4155], ["Sb", 0.8827, 0.1274, 0.4105], ["Sb", 0.6266, 0.8647, 0.4166], ["Sb", 0.8971, 0.6042, 0.4205], ["Ga", 0.003, 0.2532, 0.3678], ["In", 0.2363, 0.9887, 0.3709], ["Ga", 0.0018, 0.7446, 0.3736], ["In", 0.2496, 0.5032, 0.3748], ["Ga", 0.5001, 0.2517, 0.3691], ["In", 0.7483, 0.9952, 0.3691], ["Ga", 0.5025, 0.7541, 0.3699], ["In", 0.75, 0.499, 0.3716], ["Sb", 0.1164, 0.125, 0.3241], ["Sb", 0.3836, 0.375, 0.3241], ["Sb", 0.1164, 0.625, 0.3241], ["Sb", 0.3836, 0.875, 0.3241], ["Sb", 0.6164, 0.125, 0.3241], ["Sb", 0.8836, 0.375, 0.3241], ["Sb", 0.6164, 0.625, 0.3241], ["Sb", 0.8836, 0.875, 0.3241], ["Ga", 0.0, 0.0, 0.2778], ["In", 0.25, 0.25, 0.2778], ["Ga", 0.0, 0.5, 0.2778], ["In", 0.25, 0.75, 0.2778], ["Ga", 0.5, 0.0, 0.2778], ["In", 0.75, 0.25, 0.2778], ["Ga", 0.5, 0.5, 0.2778], ["In", 0.75, 0.75, 0.2778], ["Sb", 0.1164, 0.375, 0.2315], ["Sb", 0.3836, 0.125, 0.2315], ["Sb", 0.1164, 0.875, 0.2315], ["Sb", 0.3836, 0.625, 0.2315], ["Sb", 0.6164, 0.375, 0.2315], ["Sb", 0.8836, 0.125, 0.2315], ["Sb", 0.6164, 0.875, 0.2315], ["Sb", 0.8836, 0.625, 0.2315], ["Ga", 0.0, 0.25, 0.1852], ["In", 0.25, 0.0, 0.1852], ["Ga", 0.0, 0.75, 0.1852], ["In", 0.25, 0.5, 0.1852], ["Ga", 0.5, 0.25, 0.1852], ["In", 0.75, 0.0, 0.1852], ["Ga", 0.5, 0.75, 0.1852], ["In", 0.75, 0.5, 0.1852], ["Sb", 0.1164, 0.125, 0.1389], ["Sb", 0.3836, 0.375, 0.1389], ["Sb", 0.1164, 0.625, 0.1389], ["Sb", 0.3836, 0.875, 0.1389], ["Sb", 0.6164, 0.125, 0.1389], ["Sb", 0.8836, 0.375, 0.1389], ["Sb", 0.6164, 0.625, 0.1389], ["Sb", 0.8836, 0.875, 0.1389], ["Ga", 0.0035, 0.9988, 0.0902], ["In", 0.246, 0.2505, 0.0929], ["Ga", 0.9911, 0.5092, 0.0922], ["In", 0.2494, 0.7474, 0.0926], ["Ga", 0.5016, 0.0022, 0.0963], ["In", 0.7476, 0.2515, 0.0882], ["Ga", 0.508, 0.4895, 0.0931], ["In", 0.7556, 0.7497, 0.0922], ["Sb", 0.1116, 0.3822, 0.0486], ["Sb", 0.3821, 0.1165, 0.0502], ["Sb", 0.1264, 0.8732, 0.0428], ["Sb", 0.385, 0.6135, 0.0502], ["Sb", 0.6175, 0.383, 0.0395], ["Sb", 0.8891, 0.1224, 0.0409], ["Sb", 0.6214, 0.8879, 0.051], ["Sb", 0.8837, 0.633, 0.0406], ["Ga", 0.0191, 0.2547, 0.998], ["In", 0.3154, 0.947, 0.0044], ["Ga", 0.0104, 0.7575, 0.9915], ["In", 0.2683, 0.4738, 0.0027], ["Ga", 0.459, 0.2619, 0.004], ["In", 0.7337, 0.0121, 0.9958], ["Ga", 0.5111, 0.7441, 0.0136], ["In", 0.72, 0.5679, 0.9875], ["O", 0.8512, 0.7868, 0.8889], ["La", 0.2574, 0.2228, 0.9244], ["Al", 0.535, 0.8091, 0.6164], ["O", 0.9694, 0.5343, 0.5937], ["Al", 0.5417, 0.9851, 0.677], ["O", 0.0945, 0.6946, 0.9547], ["O", 0.7277, 0.9018, 0.9502], ["Al", 0.4577, 0.1537, 0.5232], ["La", 0.2235, 0.4804, 0.8703], ["O", 0.7674, 0.4325, 0.7913], ["O", 0.4453, 0.9154, 0.4922], ["La", 0.0004, 0.1509, 0.6387], ["La", 0.0007, 0.861, 0.6221], ["La", 0.2759, 0.6467, 0.6379], ["O", 0.7085, 0.2252, 0.5059], ["O", 0.3844, 0.5131, 0.6059], ["O", 0.611, 0.5577, 0.5833], ["O", 0.2298, 0.6785, 0.8756], ["O", 0.1211, 0.4856, 0.8044], ["Al", 0.1038, 0.5256, 0.5965], ["La", 0.1696, 0.1539, 0.7289], ["O", 0.7351, 0.0103, 0.8454], ["La", 0.2039, 0.5279, 0.7434], ["O", 0.9281, 0.0218, 0.5059], ["O", 0.6736, 0.4565, 0.9459], ["O", 0.8248, 0.6519, 0.8211], ["Al", 0.1132, 0.3441, 0.539], ["La", 0.0261, 0.5051, 0.9435], ["La", 0.7634, 0.6499, 0.6025], ["O", 0.8796, 0.9904, 0.6389], ["La", 0.8372, 0.8458, 0.8202], ["O", 0.5409, 0.0305, 0.9081], ["O", 0.1112, 0.1296, 0.8929], ["O", 0.5442, 0.8445, 0.5682], ["O", 0.7816, 0.4609, 0.6415], ["Al", 0.642, 0.0816, 0.8167], ["O", 0.3318, 0.0681, 0.8798], ["La", 0.6257, 0.1824, 0.7274], ["O", 0.8471, 0.8237, 0.4927], ["La", 0.9365, 0.5033, 0.8152], ["O", 0.1923, 0.8075, 0.6116], ["O", 0.4672, 0.6959, 0.6309], ["O", 0.4572, 0.6359, 0.8297], ["La", 0.3515, 0.7905, 0.8343], ["O", 0.4617, 0.9349, 0.8336], ["O", 0.1616, 0.2143, 0.6636], ["La", 0.6346, 0.417, 0.5327], ["O", 0.8948, 0.0012, 0.9078], ["O", 0.3289, 0.4981, 0.6922], ["La", 0.3561, 0.4008, 0.5518], ["Al", 0.6565, 0.099, 0.5179], ["O", 0.5215, 0.1386, 0.8349], ["O", 0.4288, 0.5813, 0.9092], ["O", 0.0256, 0.8849, 0.6938], ["O", 0.5423, 0.0651, 0.5525], ["La", 0.2955, 0.6913, 0.9382], ["O", 0.4152, 0.8234, 0.9825], ["O", 0.3733, 0.2858, 0.6129], ["La", 0.4803, 0.4249, 0.7217], ["La", 0.0535, 0.7483, 0.8829], ["La", 0.1636, 0.0468, 0.5429], ["O", 0.5643, 0.5261, 0.6625], ["Al", 0.5727, 0.15, 0.9312], ["O", 0.6242, 0.0724, 0.6512], ["La", 0.7075, 0.6125, 0.768], ["O", 0.4941, 0.2763, 0.5422], ["O", 0.0883, 0.657, 0.7236], ["O", 0.8379, 0.8594, 0.5648], ["O", 0.3746, 0.8482, 0.9034], ["La", 0.9538, 0.5816, 0.6873], ["O", 0.3171, 0.6686, 0.7666], ["O", 0.1124, 0.0205, 0.6079], ["O", 0.1933, 0.305, 0.8345], ["O", 0.8439, 0.4244, 0.8707], ["O", 0.5198, 0.5919, 0.7515], ["O", 0.606, 0.0184, 0.7729], ["O", 0.9205, 0.4687, 0.7383], ["La", 0.1213, 0.0089, 0.83], ["O", 0.9515, 0.8612, 0.9606], ["La", 0.7279, 0.975, 0.607], ["La", 0.1651, 0.8236, 0.7406], ["La", 0.8902, 0.157, 0.7726], ["O", 0.8659, 0.6374, 0.5369], ["O", 0.2233, 0.3361, 0.5088], ["Al", 0.6679, 0.4365, 0.67], ["Al", 0.4161, 0.585, 0.7862], ["O", 0.9921, 0.3015, 0.8021], ["O", 0.1262, 0.3634, 0.9091], ["La", 0.2762, 0.9443, 0.6517], ["O", 0.365, 0.3581, 0.9817], ["Al", 0.1676, 0.7601, 0.5628], ["O", 0.3614, 0.3451, 0.8834], ["La", 0.5621, 0.8393, 0.9267], ["La", 0.3719, 0.2754, 0.8148], ["O", 0.6086, 0.707, 0.8855], ["O", 0.612, 0.2653, 0.9048], ["O", 0.6036, 0.6885, 0.9776], ["La", 0.248, 0.3636, 0.6483], ["Al", 0.8133, 0.945, 0.5205], ["O", 0.0354, 0.7895, 0.5529], ["Al", 0.605, 0.8882, 0.7571], ["O", 0.6488, 0.5977, 0.4849], ["La", 0.5383, 0.222, 0.616], ["La", 0.3945, 0.0106, 0.769], ["O", 0.8137, 0.6703, 0.7187], ["O", 0.6158, 0.8919, 0.7048], ["O", 0.6005, 0.4892, 0.8663], ["O", 0.872, 0.3442, 0.4771], ["Al", 0.4631, 0.0412, 0.8653], ["O", 0.7706, 0.0694, 0.5498], ["O", 0.6695, 0.9547, 0.5074], ["O", 0.5939, 0.315, 0.6747], ["Al", 0.122, 0.3474, 0.7943], ["La", 0.8841, 0.218, 0.5347], ["O", 0.8235, 0.2071, 0.8863], ["Al", 0.5235, 0.6035, 0.8724], ["O", 0.7041, 0.8032, 0.771], ["O", 0.9889, 0.12, 0.7053], ["O", 0.47, 0.4837, 0.5087], ["Al", 0.9102, 0.7679, 0.5342], ["O", 0.9433, 0.3328, 0.9623], ["La", 0.7984, 0.8331, 0.6979], ["La", 0.0648, 0.0195, 0.9438], ["La", 0.4548, 0.7275, 0.7094], ["Al", 0.7957, 0.3674, 0.6035], ["La", 0.0058, 0.266, 0.8727], ["Al", 0.8028, 0.3965, 0.7426], ["O", 0.6705, 0.799, 0.6304], ["O", 0.8549, 0.5875, 0.9487], ["O", 0.2494, 0.8962, 0.7957], ["La", 0.7701, 0.2997, 0.945], ["La", 0.4944, 0.4065, 0.9253], ["O", 0.8578, 0.9668, 0.7432], ["O", 0.7972, 0.2649, 0.7293], ["O", 0.4609, 0.2018, 0.9545], ["O", 0.2921, 0.7804, 0.6872], ["Al", 0.848, 0.8801, 0.9267], ["O", 0.2401, 0.8411, 0.5309], ["O", 0.8811, 0.26, 0.6038], ["O", 0.8165, 0.4261, 0.5564], ["O", 0.3691, 0.4561, 0.7846], ["O", 0.695, 0.4603, 0.7195], ["O", 0.0188, 0.4418, 0.5192], ["O", 0.3227, 0.1304, 0.5218], ["O", 0.2761, 0.1363, 0.7869], ["O", 0.0654, 0.2172, 0.5489], ["O", 0.2261, 0.5238, 0.9475], ["La", 0.6999, 0.3337, 0.8451], ["O", 0.495, 0.2716, 0.7571], ["Al", 0.9826, 0.9893, 0.7231], ["O", 0.1261, 0.0925, 0.4787], ["O", 0.1337, 0.5271, 0.6469], ["O", 0.5426, 0.1154, 0.4829], ["Al", 0.9208, 0.5125, 0.5473], ["O", 0.7163, 0.1879, 0.7986], ["O", 0.1185, 0.1761, 0.9739], ["Al", 0.8401, 0.0768, 0.8698], ["O", 0.667, 0.3248, 0.5924], ["O", 0.1622, 0.4041, 0.5818], ["O", 0.026, 0.5645, 0.8796], ["O", 0.4681, 0.0658, 0.7067], ["Al", 0.5412, 0.9288, 0.5302], ["O", 0.1622, 0.9096, 0.8915], ["O", 0.8884, 0.7254, 0.6445], ["O", 0.2589, 0.0073, 0.9525], ["O", 0.1808, 0.6246, 0.5737], ["La", 0.7707, 0.6002, 0.8904], ["Al", 0.288, 0.9561, 0.9065], ["O", 0.0671, 0.0142, 0.7632], ["O", 0.9426, 0.0902, 0.8348], ["O", 0.0155, 0.8443, 0.8262], ["O", 0.6769, 0.1412, 0.9654], ["O", 0.1768, 0.3348, 0.7478], ["O", 0.4759, 0.8376, 0.7593], ["Al", 0.5091, 0.5648, 0.6178], ["O", 0.2484, 0.9869, 0.7121], ["O", 0.4666, 0.9074, 0.6444]]}, "definitions": "The barrier for holes is the channel's valence edge less the insulator's, and that for electrons is the insulator's conduction edge less the channel's. By our own rule, the glass's valence edge passes over one filled level for every 20 anions, which in oxides usually puts it 0.2 to 0.7 eV under the highest, and with nitrogen can put it further. Its conduction edge passes over up to as many empty levels that are spread over fewer than ten atoms.", "notes_on_the_results": {"caveats": ["The channel has next to no gap in this calculation, and any that the real one has would lower the barrier for electrons."]}, "run_times": ["r²SCAN and HSE06 on the channel's crystal in our DFT code (8 atoms): 296 s on 16 vCPUs (Intel Xeon).", "melt, quench and vibrations of the glass with PET-MAD, 6 runs (100 atoms): 806 to 864 s each on 4 vCPUs (Intel Xeon).", "r²SCAN relaxation of the glass in our DFT code, 6 runs (100 atoms): 93 to 363 s each on 16 vCPUs (AMD EPYC, Intel Xeon).", "levels of the glass in our DFT code, once with HSE06 and twice with dielectric-dependent PBE0, 6 runs (100 atoms): 216 to 385 s each on 16 vCPUs (AMD EPYC).", "melt and quench of the insulator on the channel with PET-MAD, 10 runs (265 atoms): 784 to 1,376 s each on 16 vCPUs (AMD EPYC, Intel Xeon).", "r²SCAN relaxation of the stack in our DFT code, 10 runs (265 atoms): 485 to 908 s each on 16 vCPUs (AMD EPYC, Intel Xeon)."]}